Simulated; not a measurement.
{"formula": "Y3CrPd12", "space_group": "P4/mmm", "property": "Bader charges", "method": {"name": "r²SCAN, with Bader's analysis of the density", "program": "our DFT code", "known_error": "In our tests on over 100 crystals, our DFT code's and VASP's mean charges of an element differed by 0.01 e in the median, and by about 0.3 e at most, in perchlorates, where our DFT code's match a calculation with all the electrons."}, "notes": ["Sites are numbered by element in the order of the structure's list, and are given only where an element's atoms differ by 0.05 e or more.", "A Bader charge is not an oxidation state: in a salt it's usually smaller, and in an alloy it also counts how the atoms share the space.", "Our own script averages the atoms' charges, and gives any maximum of the density on a bond between two like atoms of a non-metal or metalloid to those atoms.", "Electrons between the atoms, as in an electride, count as an atom's unless the density has a maximum there.", "The remaining notes are on the crystal's structure and ground state.", "r²SCAN puts the magnetic metals Cr, Fe and Co too low in energy beside many of their compounds, so one that has been made can seem unstable, most of all where that element is among its competing phases.", "r²SCAN can give a metal moments that are too large, or that the real one lacks, and can choose the wrong order."], "values": {"mean_charges_e": {"Y": 1.74, "Cr": 1.0, "Pd": -0.52}, "charges_of_unlike_sites_e": {"Pd1": -0.59, "Pd2": -0.31, "Pd3": -0.58, "Pd4": -0.57, "Pd5": -0.47}, "mean_basin_volumes_Å3": {"Y": 13.1, "Cr": 11.2, "Pd": 17.9}}, "structure": {"cell": {"a": 4.059, "c": 16.114}, "sites": [["Y", "1a", 0, 0, 0], ["Y", "2g", 0, 0, 0.2559], ["Cr", "1b", 0, 0, 0.5], ["Pd", "1c", 0.5, 0.5, 0], ["Pd", "1d", 0.5, 0.5, 0.5], ["Pd", "2h", 0.5, 0.5, 0.2568], ["Pd", "4i", 0, 0.5, 0.1282], ["Pd", "4i", 0, 0.5, 0.385]], "relaxed_in": "r²SCAN", "starting_structure": "a calculated one from the Alexandria database"}, "ground_state": {"method": "r²SCAN", "program": "our DFT code", "energy_above_hull_meV_per_atom": 17, "magnetic_order": "antiferromagnetic"}, "run_times": {"this_property": ["Our DFT code, r²SCAN single point with Bader charges (32 atoms, 324 k-points, spin-polarised): 4.2 min on 16 vCPUs (Intel Xeon)."]}}